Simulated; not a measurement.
{"formula": "Ca11Si9As16", "space_group": "P1", "property": "refractive index and optical absorption", "method": {"name": "r²SCAN by independent particles, moved to HSE06's gap, without excitons, local fields, phonons or spin–orbit coupling", "program": "dft", "known_error": "In our tests on 54 crystals with direct gaps over 1.2 eV, it missed the refractive index measured below the gap by 3% on average, while Abbe numbers were about a quarter too high, and absorption near the edge was often only half the measured."}, "notes": ["The onsets share the error of HSE06's gap. In our tests on 150 semiconductors to which it gave 1 to 4 eV, HSE06 missed the measured gap by 0.3 eV on average, and was up to about 1 eV too narrow in ionic ones.", "Coordinates of k are in the reciprocal axes of the conventional cell."], "caution": "Some of these results are doubtful; see the notes after them.", "values": {"refractive_index_at_long_wavelengths": 3.22, "electronic_permittivity": 10.3, "refractive_index_at_589_nm": 3.84, "refractive_index_at_589_nm_by_polarisation": {"at 27° from b": 3.68, "at 28° from c": 3.75, "at 33° from a": 4.07}, "birefringence_at_long_wavelengths": 0.245, "birefringence_at_589_nm": 0.398, "abbe_number": null, "onset_of_direct_absorption_at_1_per_μm_eV": 1.45, "onset_above_band_gap_eV": 0.28, "onset_of_direct_absorption_at_10_per_μm_eV": 2.18, "direct_absorption_at_589_nm_per_μm": 7.7, "efficiency_of_an_ideal_solar_cell_0.5_μm_thick_by_direct_absorption_percent": 24.4}, "structure": {"cell": {"a": 7.119, "b": 7.287, "c": 17.576, "alpha": 90.28, "beta": 89.71, "gamma": 111.42}, "sites": [["Ca", "1a", 0, 0, 0], ["Ca", "1a", -0.002, 0.9667, 0.2577], ["Ca", "1a", 0.4799, 0.5253, 0.7551], ["Ca", "1a", 0.479, 0.4906, 0.5049], ["Ca", "1a", 0.4856, 0.4838, -0.0008], ["Ca", "1a", 0.4926, 0.0066, 0.8795], ["Ca", "1a", 0.4966, 0.0033, 0.3809], ["Ca", "1a", 0.4995, 0.965, 0.1242], ["Ca", "1a", 0.9761, 0.4883, 0.8782], ["Ca", "1a", 0.9818, 0.4852, 0.3825], ["Ca", "1a", 0.9921, 0.0161, 0.5017], ["Si", "1a", 0.0163, 0.9585, 0.8087], ["Si", "1a", 0.0665, 0.4316, 0.1811], ["Si", "1a", 0.4155, 0.0715, 0.6808], ["Si", "1a", 0.4571, 0.5349, 0.3124], ["Si", "1a", 0.5308, 0.971, 0.57], ["Si", "1a", 0.5665, 0.4316, 0.2006], ["Si", "1a", 0.9154, 0.0759, 0.6997], ["Si", "1a", 0.9581, 0.5338, 0.0695], ["Si", "1a", 0.9911, 0.5994, 0.6212], ["As", "1a", 0.202, 0.7807, 0.7432], ["As", "1a", 0.2224, 0.26, 0.6373], ["As", "1a", 0.2324, 0.7518, 0.5124], ["As", "1a", 0.232, 0.2409, 0.872], ["As", "1a", 0.2363, 0.7366, 0.0009], ["As", "1a", 0.2448, 0.2507, 0.3741], ["As", "1a", 0.2588, 0.2427, 0.1381], ["As", "1a", 0.2628, 0.7085, 0.255], ["As", "1a", 0.725, 0.7875, 0.6295], ["As", "1a", 0.7189, 0.2535, 0.7451], ["As", "1a", 0.7314, 0.7403, 0.3815], ["As", "1a", 0.7405, 0.7539, 0.8782], ["As", "1a", 0.7348, 0.2501, 0.5071], ["As", "1a", 0.7467, 0.2477, 0.0082], ["As", "1a", 0.7578, 0.2435, 0.2438], ["As", "1a", 0.7641, 0.708, 0.1278]], "relaxed_in": "r²SCAN", "starting_structure": "a calculated one from the Materials Project"}, "ground_state": {"method": "r²SCAN", "program": "dft", "energy_above_hull_meV_per_atom": 53, "magnetic_order": "none"}, "notes_on_the_results": {"notes": ["Every transition is moved up by 0.31 eV, which makes the least direct gap 1.45 eV, as in HSE06. The band gap in HSE06 is 1.17 eV, and without phonons nothing is absorbed between the two.", "The transition across r²SCAN's least direct gap, at a point near k = (0.34, −0.6, 0.48), is weak: its Kane energy 2|p|²/m is 0.12 eV, as a mean over polarisations. The first transition at that point whose mean Kane energy is 1 eV or more lies 1.22 eV higher.", "Some polarisation reaches 1 per μm at 1.45 eV, and at 1.59 eV all of them do, a spread of 0.14 eV. The first polarisation lies at 21° from b and the last at 3° from c, 86° apart.", "Up to 8 eV, the mean ε₂, smoothed by 0.1 eV, has a peak of 14 at 4.7 eV.", "Light of 589 nm lies above the direct gap, so the index there is the real part of a complex one, which we haven't tested and which can change fast with the wavelength. The mean index rises by 0.3109 from 656 to 486 nm, for an Abbe number of 9.1, which doesn't count, since the crystal absorbs at or near those wavelengths.", "Sunlight (AM1.5G) offers 41.5 mA/cm² above the band gap of 1.17 eV, of which a film 500 nm thick on a mirror, with no reflection at its front, absorbs 30.6 by direct transitions. With only the radiative loss of a perfect absorber with that gap, a film's efficiency would be 24.4%.", "The remaining notes are on the crystal's structure and ground state.", "The crystal's relaxation moved far from the starting structure.", "At its size, the gap in r²SCAN is typically 20 to 40% too narrow, by our tests, and can be under half the real one."]}, "run_times": {"this_property": ["HSE06 single point with band energies (36 atoms, 9 k-points, bands at 11 k-points): 2.2 min on 32 vCPUs (Intel Xeon).", "r²SCAN single point with independent-particle optics (36 atoms, 40 k-points, 20-point k-mesh for the optics, 404 bands, k·p interpolation between the k-points): 3.5 min on 16 vCPUs (Intel Xeon).", "r²SCAN single point with independent-particle optics (36 atoms, 40 k-points, 1 k-point for the optics, 107 empty bands): 1.7 min on 16 vCPUs (AMD EPYC).", "Together these used 2.5 vCPU-hours."]}}